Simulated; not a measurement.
{"formula": "La2IrO6", "space_group": "P2_1/c", "property": "refractive index and optical absorption", "method": {"name": "r²SCAN by independent particles, moved to HSE06's gap, without excitons, local fields, phonons or spin–orbit coupling", "program": "dft", "known_error": "We have no test on magnets, and in our tests on 54 other crystals with direct gaps over 1.2 eV, it missed the refractive index measured below the gap by 3% on average."}, "notes": ["Spin–orbit coupling, which is left out, may change the gap and this spectrum.", "The onsets share the error of HSE06's gap. In our one test on a magnet of a 4d or 5d metal HSE06's gap was about 2 eV wider than the measured one, and in 44 magnetic insulators of 3d metals it missed by 0.7 eV on average.", "Coordinates of k are in the reciprocal axes of the conventional cell.", "The remaining notes are on the crystal's structure and ground state.", "With spin–orbit coupling a gap in r²SCAN is usually too narrow, so it needn't be nearer the real one than the gap without.", "The magnetic orders were compared without spin–orbit coupling, which is strong on Ir, and can change which is lowest.", "r²SCAN can choose the wrong magnetic order, or give one to a crystal that really has none."], "caution": "Some of these results are doubtful; see the notes after them.", "values": {"refractive_index_at_long_wavelengths": 2.39, "electronic_permittivity": 5.7, "refractive_index_at_589_nm": 2.87, "refractive_index_at_589_nm_by_polarisation": {"at 25° from a": 2.72, "along b": 2.88, "at 58° from c": 3.01}, "birefringence_at_long_wavelengths": 0.093, "birefringence_at_589_nm": 0.284, "abbe_number": null, "onset_of_direct_absorption_at_1_per_μm_eV": 2.16, "onset_above_band_gap_eV": 0.16, "onset_of_direct_absorption_at_10_per_μm_eV": 2.25, "direct_absorption_at_589_nm_per_μm": 0.59, "efficiency_of_an_ideal_solar_cell_0.5_μm_thick_by_direct_absorption_percent": 18.8}, "structure": {"cell": {"a": 5.476, "b": 6.295, "c": 9.063, "beta": 122.34}, "sites": [["La", "4e", 0.2809, 0.0915, 0.7464], ["Ir", "2a", 0, 0, 0], ["O", "4e", 0.1157, 0.0481, 0.238], ["O", "4e", 0.2012, 0.7304, 0.0645], ["O", "4e", 0.3441, 0.1486, 0.0468]], "relaxed_in": "r²SCAN", "starting_structure": "a calculated one from the Alexandria database"}, "ground_state": {"method": "r²SCAN", "program": "dft", "energy_above_hull_meV_per_atom": 0, "magnetic_order": "antiferromagnetic"}, "notes_on_the_results": {"notes": ["Every transition is moved up by 1.17 eV, which makes the least direct gap 2.03 eV, as in HSE06. The band gap in HSE06 is 2.00 eV, and without phonons nothing is absorbed between the two.", "The transition across r²SCAN's least direct gap, at the zone-boundary point k = (0, 0, 0.5), is weak: its Kane energy 2|p|²/m is 0.01 eV, as a mean over polarisations. No transition at that point up to 3.0 eV higher has a mean Kane energy of 1 eV.", "Some polarisation reaches 1 per μm at 2.07 eV, and at 2.20 eV all of them do, a spread of 0.13 eV. The first polarisation lies at 59° from a and the last at 27° from c, 89° apart.", "Up to 9 eV, the mean ε₂, smoothed, has peaks of 4.5 at 2.5 eV, 7.8 at 3.6 eV, 1.4 at 5.5 eV and 5.4 at 7.6 eV.", "Light of 589 nm lies above the direct gap, so the index there is the real part of a complex one, which we haven't tested and which can change fast with the wavelength. The mean index doesn't rise from 656 nm to 486, where it is 2.66 and 1.96, so it has no Abbe number.", "Sunlight (AM1.5G) offers 14.5 mA/cm² above the band gap of 2.00 eV, of which a film 500 nm thick on a mirror, with no reflection at its front, absorbs 12.0. With only the radiative loss of a perfect absorber with that gap, a film's efficiency would be 18.8%. That is as uncertain as the absorption near the edge.", "The shift exceeds the gap that it corrects, so the strength of the absorption near the edge is uncertain. Where that absorption is strong, the index is uncertain too, even at long wavelengths. In a magnet one shift for all transitions is crude, and those within an ion's own shell, which colour many such crystals, are missing. If p, d or f levels of Ir form a band edge, spin–orbit coupling mixes them, which can brighten a weak or forbidden transition, though not one that parity forbids, and can shrink the spread between polarisations. r²SCAN misplaces the f levels of La, so the transitions from or to them are unreliable.", "The remaining notes are on the crystal's structure and ground state.", "Without a U, the gap in r²SCAN of a compound with moments on an open d shell can be several times too narrow."]}, "run_times": {"this_property": ["HSE06 single point with band energies (18 atoms, 36 k-points, bands at 10 k-points, spin-polarised): 2.3 min on 16 vCPUs (Intel Xeon).", "r²SCAN single point with independent-particle optics, 2 runs (18 atoms, 140 k-points, spin-polarised): 50 s (1 k-point for the optics, 82 empty bands) and 24 min (114 empty bands) on 16 vCPUs (AMD EPYC).", "Together these used 7.2 vCPU-hours."]}}